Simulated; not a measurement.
{"material": "amorphous BeO on SiGe", "family": "amorphous insulators on silicon, germanium and other cubic channels", "design": {"channel": "SiGe", "host": "Be", "guest": null, "share": 0.4, "nitrogen": 0}, "what": "one periodic stack of amorphous BeO and SiGe(001), with two interfaces", "formula": "Be88Ge44O104Si44", "method": "A stack is periodic, with two abrupt interfaces on SiGe(001), and has no native oxide, interlayer, hydrogen or fixed charge. The insulator has just enough extra anions to take the electrons of the faces' cut bonds. The channel is an unstrained, ordered cell of eight atoms, and not a random alloy. The insulator was melted and quenched between the faces by the learned potential PET-MAD, with every mass set to 25 u, under restraints that keep the channel whole, its back bonds free of anions, the anions apart and the film unpolarised. Then r²SCAN relaxed it for up to about eight steps at one k-point, with the channel's inner planes held, and lined up the two sides by the potentials at their atoms. The insulator's edges are medians over 6 cells of the glass alone, which PET-MAD quenched and r²SCAN relaxed. They are from PBE0 with 1/ε∞ of exact exchange, in one snapshot of PET-MAD's zero-point and 300 K vibrations. The channel's edges are HSE06's at r²SCAN's lattice, with the valence edge raised as spin–orbit coupling raises r²SCAN's. The code is our DFT code, but for the channel's lattice and spin–orbit shift and the glass's ε∞, which are VASP's.", "check_against_measurements": {"summary": "This method failed its check, against internal photoemission from one group on 12 channels and photoemission from seven groups on silicon. Between channels, a change in the insulator's conduction edge over the channel's valence edge was 0.68 eV off (root mean square), where 0.5 was allowed and predicting no change gives 0.70. A change of insulator was 0.69 eV off for electrons, against 0.64, and 0.87 for holes, against 0.92. Without silica, both were about twice as far off as predicting no change. Against internal photoemission, the conduction edges of insulators other than silica lay 0.5 eV too low on silicon, on average, and 0.5 eV too high on germanium. Barriers for holes were 0.7 eV too high on average, and Al₂O₃'s and HfO₂'s on silicon 0.9 to 2.3 eV too high. Nine of the alloy channels weren't compared, SiGe among them. The channel's gap, which the barrier for electrons subtracts, is unchecked, as are the density, the permittivity and the bonds.", "properties": {}}, "caveats": ["The potential feels no long-range field, and it sets where the ions near the interface end up, and so the interface's dipole. Melting eight pairs again in r²SCAN moved their mean barriers by up to 0.7 eV, and the standard errors leave that out.", "A stack has a gap if r²SCAN gives it over 0.3 eV at its one k-point. The others are averaged in, and the mean is unsound if they are the majority.", "By our own rule, a cell is partly crystallised if its cations' strongest Bragg peak is over half a perfect crystal's. Glassy ones have 0.15 to 0.4 of it, and some lie between.", "The hybrid's gaps of these glasses can miss those of real films by about 2 eV either way. Silica's is 9.9 eV against a measured 8.9 (Afanas'ev and Stesmans, 2000)."], "this_stack": {"electron_barrier_ev": 3.052, "hole_barrier_ev": 4.402, "r2scan_gap_at_one_k_point_ev": 0.092}, "mean_of_all_stacks": {"electron_barrier_ev": 3.646, "hole_barrier_ev": 3.808, "percent_with_a_gap": 80.0}, "partly_crystallised": false, "strongest_bragg_peak_of_the_cations": 0.157, "mean_atom_of_the_channel_faces": {"bonds_to_insulator_anions": 2.0, "bonds_to_insulator_cations": 0.0, "bonds_along_the_face": 0.0, "share_with_under_four_bonds": 0.062}, "largest_force_left_ev_angstrom": 0.103, "quench_ps": 15.0, "structure_from_learned_potential": {"lattice_angstrom": [[11.106, 0.0, 0.0], [0.0, 11.106, 0.0], [0.0, 0.0, 30.228]], "sites_fractional": [["Si", 0.0003, 0.9792, 0.466], ["Ge", 0.2546, 0.2786, 0.4566], ["Si", 0.942, 0.4855, 0.4845], ["Ge", 0.2644, 0.7699, 0.4619], ["Si", 0.4776, 0.9776, 0.4599], ["Ge", 0.7706, 0.2439, 0.4611], ["Si", 0.4839, 0.4703, 0.4605], ["Ge", 0.7836, 0.779, 0.4524], ["Si", 0.1096, 0.3902, 0.4126], ["Ge", 0.3728, 0.1232, 0.4157], ["Si", 0.1228, 0.8741, 0.4145], ["Ge", 0.3837, 0.623, 0.4168], ["Si", 0.6224, 0.3653, 0.4159], ["Ge", 0.8953, 0.1151, 0.4151], ["Si", 0.6209, 0.88, 0.4129], ["Ge", 0.8976, 0.6101, 0.418], ["Si", 0.0074, 0.2507, 0.3678], ["Ge", 0.2444, 0.0015, 0.3683], ["Si", 0.0064, 0.7454, 0.3689], ["Ge", 0.2473, 0.5043, 0.3686], ["Si", 0.5016, 0.2449, 0.3687], ["Ge", 0.7498, 0.0058, 0.3685], ["Si", 0.5039, 0.7477, 0.3686], ["Ge", 0.7487, 0.4992, 0.3709], ["Si", 0.1223, 0.125, 0.3215], ["Ge", 0.3778, 0.375, 0.3215], ["Si", 0.1223, 0.625, 0.3215], ["Ge", 0.3778, 0.875, 0.3215], ["Si", 0.6223, 0.125, 0.3215], ["Ge", 0.8778, 0.375, 0.3215], ["Si", 0.6223, 0.625, 0.3215], ["Ge", 0.8778, 0.875, 0.3215], ["Si", 0.0027, 0.0, 0.2756], ["Ge", 0.2472, 0.25, 0.2756], ["Si", 0.0027, 0.5, 0.2756], ["Ge", 0.2472, 0.75, 0.2756], ["Si", 0.5027, 0.0, 0.2756], ["Ge", 0.7472, 0.25, 0.2756], ["Si", 0.5027, 0.5, 0.2756], ["Ge", 0.7472, 0.75, 0.2756], ["Si", 0.1223, 0.375, 0.2296], ["Ge", 0.3778, 0.125, 0.2296], ["Si", 0.1223, 0.875, 0.2296], ["Ge", 0.3778, 0.625, 0.2296], ["Si", 0.6223, 0.375, 0.2296], ["Ge", 0.8778, 0.125, 0.2296], ["Si", 0.6223, 0.875, 0.2296], ["Ge", 0.8778, 0.625, 0.2296], ["Si", 0.0027, 0.25, 0.1837], ["Ge", 0.2472, 0.0, 0.1837], ["Si", 0.0027, 0.75, 0.1837], ["Ge", 0.2472, 0.5, 0.1837], ["Si", 0.5027, 0.25, 0.1837], ["Ge", 0.7472, 0.0, 0.1837], ["Si", 0.5027, 0.75, 0.1837], ["Ge", 0.7472, 0.5, 0.1837], ["Si", 0.1223, 0.125, 0.1378], ["Ge", 0.3778, 0.375, 0.1378], ["Si", 0.1223, 0.625, 0.1378], ["Ge", 0.3778, 0.875, 0.1378], ["Si", 0.6223, 0.125, 0.1378], ["Ge", 0.8778, 0.375, 0.1378], ["Si", 0.6223, 0.625, 0.1378], ["Ge", 0.8778, 0.875, 0.1378], ["Si", 0.0065, 0.999, 0.0901], ["Ge", 0.2494, 0.2479, 0.0927], ["Si", 0.0019, 0.5009, 0.09], ["Ge", 0.251, 0.7502, 0.0905], ["Si", 0.5034, 0.9979, 0.0935], ["Ge", 0.7473, 0.2559, 0.0902], ["Si", 0.5003, 0.5057, 0.0911], ["Ge", 0.7548, 0.7454, 0.0909], ["Si", 0.129, 0.3741, 0.047], ["Ge", 0.381, 0.1219, 0.0489], ["Si", 0.1305, 0.8742, 0.0429], ["Ge", 0.3909, 0.6389, 0.0428], ["Si", 0.6195, 0.3862, 0.0446], ["Ge", 0.8931, 0.1391, 0.0462], ["Si", 0.6316, 0.8805, 0.0496], ["Ge", 0.8856, 0.6285, 0.0399], ["Si", 0.0444, 0.2288, 0.9979], ["Ge", 0.2554, 0.0105, 0.9959], ["Si", 0.0399, 0.7317, 0.9944], ["Ge", 0.2452, 0.5154, 0.0026], ["Si", 0.5125, 0.235, 0.0046], ["Ge", 0.7384, 0.0319, 0.0072], ["Si", 0.5402, 0.7521, 0.9981], ["Ge", 0.736, 0.5165, 0.9919], ["O", 0.9763, 0.5525, 0.8479], ["O", 0.7682, 0.6848, 0.8435], ["Be", 0.0727, 0.9037, 0.7553], ["Be", 0.1263, 0.0598, 0.8215], ["O", 0.7552, 0.9117, 0.8782], ["O", 0.7136, 0.9322, 0.5549], ["O", 0.2333, 0.6034, 0.6986], ["O", 0.1923, 0.8191, 0.8808], ["Be", 0.4373, 0.7574, 0.5946], ["Be", 0.6054, 0.5199, 0.6946], ["Be", 0.0957, 0.2856, 0.8253], ["O", 0.1266, 0.9943, 0.7217], ["O", 0.0105, 0.2893, 0.9522], ["Be", 0.2535, 0.4176, 0.7864], ["Be", 0.5574, 0.4073, 0.8972], ["O", 0.798, 0.2555, 0.8431], ["Be", 0.7454, 0.617, 0.5283], ["Be", 0.4538, 0.5213, 0.6251], ["Be", 0.0232, 0.0797, 0.704], ["Be", 0.521, 0.1862, 0.9164], ["Be", 0.8389, 0.1776, 0.5561], ["Be", 0.6404, 0.9601, 0.789], ["O", 0.5686, 0.2046, 0.6089], ["O", 0.1101, 0.425, 0.66], ["Be", 0.4284, 0.305, 0.8446], ["O", 0.9035, 0.0951, 0.749], ["O", 0.4158, 0.406, 0.8885], ["Be", 0.0088, 0.3527, 0.6864], ["Be", 0.2457, 0.8781, 0.6285], ["Be", 0.6746, 0.5676, 0.7723], ["Be", 0.6776, 0.277, 0.8639], ["Be", 0.4616, 0.84, 0.7482], ["Be", 0.7646, 0.1277, 0.7293], ["Be", 0.7604, 0.3254, 0.6754], ["Be", 0.8392, 0.8457, 0.7476], ["Be", 0.0505, 0.7744, 0.5838], ["O", 0.3137, 0.5476, 0.7831], ["O", 0.3739, 0.8908, 0.4849], ["O", 0.2853, 0.1732, 0.7214], ["Be", 0.2564, 0.0323, 0.7308], ["O", 0.7335, 0.7415, 0.507], ["O", 0.2253, 0.5781, 0.8698], ["Be", 0.5014, 0.0512, 0.8601], ["O", 0.8704, 0.3604, 0.4793], ["O", 0.3847, 0.6555, 0.9157], ["Be", 0.6968, 0.9853, 0.9157], ["Be", 0.2858, 0.6327, 0.6532], ["Be", 0.7038, 0.7951, 0.8627], ["O", 0.5086, 0.8262, 0.9523], ["Be", 0.436, 0.6386, 0.7931], ["Be", 0.9415, 0.6198, 0.5678], ["Be", 0.2648, 0.1028, 0.5993], ["Be", 0.1089, 0.521, 0.8543], ["O", 0.382, 0.9704, 0.7342], ["Be", 0.7443, 0.9985, 0.5978], ["Be", 0.0631, 0.0143, 0.6172], ["Be", 0.3116, 0.6261, 0.7395], ["O", 0.9737, 0.8041, 0.7487], ["Be", 0.6526, 0.9103, 0.6969], ["Be", 0.8211, 0.8342, 0.5356], ["Be", 0.2268, 0.3751, 0.6259], ["O", 0.5188, 0.8513, 0.6924], ["O", 0.9676, 0.557, 0.7596], ["O", 0.2665, 0.5029, 0.5342], ["O", 0.4416, 0.621, 0.5765], ["O", 0.9799, 0.0516, 0.6563], ["Be", 0.0694, 0.4936, 0.6073], ["Be", 0.5146, 0.0806, 0.7269], ["Be", 0.2516, 0.6384, 0.8169], ["Be", 0.8638, 0.3839, 0.5897], ["Be", 0.1094, 0.8158, 0.8304], ["Be", 0.6237, 0.3344, 0.6118], ["O", 0.3178, 0.244, 0.6286], ["O", 0.1324, 0.6998, 0.8001], ["O", 0.1829, 0.7227, 0.5076], ["Be", 0.4024, 0.9676, 0.5386], ["O", 0.3292, 0.7589, 0.6341], ["Be", 0.6376, 0.6223, 0.8519], ["O", 0.5053, 0.405, 0.6053], ["Be", 0.4698, 0.8217, 0.8366], ["O", 0.2302, 0.2603, 0.9104], ["O", 0.1133, 0.9329, 0.8021], ["O", 0.3183, 0.9811, 0.9424], ["O", 0.878, 0.4158, 0.6911], ["O", 0.1188, 0.1273, 0.5884], ["O", 0.9146, 0.7655, 0.5679], ["Be", 0.1685, 0.2497, 0.7361], ["Be", 0.863, 0.1175, 0.6465], ["Be", 0.0589, 0.2531, 0.5784], ["Be", 0.4188, 0.9573, 0.6825], ["O", 0.4243, 0.1744, 0.8724], ["Be", 0.9953, 0.4749, 0.802], ["Be", 0.5787, 0.0995, 0.6407], ["O", 0.6388, 0.4953, 0.8733], ["Be", 0.3264, 0.5461, 0.5737], ["O", 0.5926, 0.0711, 0.8197], ["Be", 0.2722, 0.9436, 0.883], ["O", 0.5645, 0.0432, 0.9136], ["Be", 0.5483, 0.5697, 0.5491], ["O", 0.3853, 0.3674, 0.4716], ["Be", 0.8729, 0.0251, 0.7928], ["O", 0.3407, 0.3084, 0.8021], ["Be", 0.6784, 0.6563, 0.613], ["O", 0.1159, 0.8809, 0.6081], ["O", 0.1362, 0.1179, 0.9887], ["O", 0.1343, 0.3722, 0.5844], ["Be", 0.8778, 0.4553, 0.7459], ["O", 0.4399, 0.2503, 0.958], ["O", 0.4175, 0.9266, 0.8711], ["Be", 0.9109, 0.1833, 0.8552], ["O", 0.6323, 0.379, 0.696], ["O", 0.9728, 0.8031, 0.86], ["Be", 0.3395, 0.1466, 0.6697], ["Be", 0.6133, 0.2914, 0.734], ["O", 0.9296, 0.3418, 0.7763], ["O", 0.9247, 0.0486, 0.8398], ["Be", 0.6221, 0.4499, 0.8231], ["O", 0.6807, 0.605, 0.7249], ["O", 0.5653, 0.5789, 0.8038], ["Be", 0.0914, 0.266, 0.9114], ["Be", 0.8811, 0.9205, 0.8573], ["O", 0.7664, 0.6222, 0.65], ["O", 0.5549, 0.5262, 0.5019], ["Be", 0.2851, 0.1612, 0.8822], ["O", 0.886, 0.8925, 0.4854], ["Be", 0.6668, 0.0395, 0.5231], ["O", 0.9271, 0.5013, 0.6057], ["O", 0.3666, 0.7201, 0.8316], ["Be", 0.4962, 0.729, 0.9133], ["Be", 0.4552, 0.9477, 0.925], ["O", 0.7804, 0.1842, 0.6799], ["Be", 0.9029, 0.6701, 0.8511], ["O", 0.1285, 0.4199, 0.8177], ["Be", 0.8363, 0.502, 0.6468], ["O", 0.0118, 0.7921, 0.9479], ["O", 0.7786, 0.9864, 0.9555], ["O", 0.5742, 0.7454, 0.8718], ["O", 0.9267, 0.2815, 0.5657], ["O", 0.787, 0.9182, 0.7879], ["Be", 0.1589, 0.5963, 0.5276], ["O", 0.4127, 0.7106, 0.7472], ["O", 0.7138, 0.2313, 0.7627], ["O", 0.8719, 0.5595, 0.5243], ["O", 0.5056, 0.5863, 0.6669], ["O", 0.7547, 0.3724, 0.6223], ["Be", 0.9842, 0.216, 0.7591], ["O", 0.0796, 0.041, 0.5035], ["O", 0.1948, 0.256, 0.5124], ["O", 0.109, 0.1862, 0.7882], ["O", 0.6244, 0.1442, 0.9978], ["O", 0.6269, 0.6415, 0.9832], ["O", 0.6466, 0.0235, 0.7305], ["O", 0.5042, 0.2097, 0.7503], ["Be", 0.0254, 0.6825, 0.7668], ["O", 0.0452, 0.2314, 0.7091], ["O", 0.8297, 0.0997, 0.5971], ["Be", 0.3382, 0.3341, 0.9302], ["Be", 0.5874, 0.8847, 0.5961], ["O", 0.4765, 0.0941, 0.6758], ["O", 0.212, 0.059, 0.8621], ["O", 0.6738, 0.5879, 0.5695], ["O", 0.5394, 0.8597, 0.7918], ["O", 0.7613, 0.824, 0.7054], ["O", 0.1347, 0.6234, 0.9861], ["Be", 0.7964, 0.3187, 0.7954], ["O", 0.2941, 0.0086, 0.6446], ["Be", 0.2934, 0.7059, 0.8799], ["O", 0.3051, 0.0618, 0.5518], ["Be", 0.1796, 0.1111, 0.5312], ["O", 0.7419, 0.4532, 0.7867], ["Be", 0.598, 0.1942, 0.7959], ["O", 0.7513, 0.1554, 0.5153], ["Be", 0.5133, 0.7308, 0.6654], ["Be", 0.3342, 0.5259, 0.9049], ["Be", 0.0612, 0.8037, 0.9019], ["O", 0.2922, 0.4573, 0.9516], ["O", 0.0885, 0.6272, 0.5794], ["Be", 0.1814, 0.4759, 0.7018], ["O", 0.0281, 0.2488, 0.8669], ["Be", 0.7478, 0.6907, 0.6942], ["O", 0.6199, 0.2843, 0.9089], ["O", 0.3036, 0.5081, 0.6241], ["Be", 0.3713, 0.2402, 0.7598], ["O", 0.5823, 0.757, 0.6198], ["O", 0.4603, 0.8848, 0.5736], ["Be", 0.1762, 0.394, 0.5322], ["O", 0.5729, 0.3132, 0.8264], ["O", 0.537, 0.0308, 0.5056], ["O", 0.0747, 0.4811, 0.5057], ["O", 0.2054, 0.3846, 0.7375], ["Be", 0.4482, 0.2784, 0.6109], ["O", 0.6472, 0.979, 0.6331]]}, "structure_after_r2scan": {"lattice_angstrom": [[11.106, 0.0, 0.0], [0.0, 11.106, 0.0], [0.0, 0.0, 30.228]], "sites_fractional": [["Si", 0.9886, 0.9748, 0.4608], ["Ge", 0.2586, 0.2851, 0.4553], ["Si", 0.9243, 0.4851, 0.4827], ["Ge", 0.2575, 0.7629, 0.4597], ["Si", 0.4734, 0.9771, 0.4572], ["Ge", 0.7689, 0.2401, 0.4582], ["Si", 0.4913, 0.4666, 0.4614], ["Ge", 0.7704, 0.776, 0.4508], ["Si", 0.111, 0.393, 0.412], ["Ge", 0.3681, 0.1236, 0.415], ["Si", 0.12, 0.8698, 0.413], ["Ge", 0.3864, 0.6199, 0.4181], ["Si", 0.6223, 0.3615, 0.4149], ["Ge", 0.8908, 0.1144, 0.4118], ["Si", 0.6141, 0.8771, 0.4104], ["Ge", 0.8862, 0.6113, 0.4177], ["Si", 0.0086, 0.2522, 0.3673], ["Ge", 0.242, 0.9991, 0.3674], ["Si", 0.0025, 0.7419, 0.3683], ["Ge", 0.249, 0.5033, 0.3681], ["Si", 0.4987, 0.244, 0.3679], ["Ge", 0.7465, 0.0027, 0.3668], ["Si", 0.5003, 0.7441, 0.3673], ["Ge", 0.7463, 0.4962, 0.3697], ["Si", 0.1223, 0.125, 0.3215], ["Ge", 0.3778, 0.375, 0.3215], ["Si", 0.1223, 0.625, 0.3215], ["Ge", 0.3778, 0.875, 0.3215], ["Si", 0.6223, 0.125, 0.3215], ["Ge", 0.8778, 0.375, 0.3215], ["Si", 0.6223, 0.625, 0.3215], ["Ge", 0.8778, 0.875, 0.3215], ["Si", 0.0027, 0.0, 0.2756], ["Ge", 0.2472, 0.25, 0.2756], ["Si", 0.0027, 0.5, 0.2756], ["Ge", 0.2472, 0.75, 0.2756], ["Si", 0.5027, 0.0, 0.2756], ["Ge", 0.7472, 0.25, 0.2756], ["Si", 0.5027, 0.5, 0.2756], ["Ge", 0.7472, 0.75, 0.2756], ["Si", 0.1223, 0.375, 0.2296], ["Ge", 0.3778, 0.125, 0.2296], ["Si", 0.1223, 0.875, 0.2296], ["Ge", 0.3778, 0.625, 0.2296], ["Si", 0.6223, 0.375, 0.2296], ["Ge", 0.8778, 0.125, 0.2296], ["Si", 0.6223, 0.875, 0.2296], ["Ge", 0.8778, 0.625, 0.2296], ["Si", 0.0027, 0.25, 0.1837], ["Ge", 0.2472, 0.0, 0.1837], ["Si", 0.0027, 0.75, 0.1837], ["Ge", 0.2472, 0.5, 0.1837], ["Si", 0.5027, 0.25, 0.1837], ["Ge", 0.7472, 0.0, 0.1837], ["Si", 0.5027, 0.75, 0.1837], ["Ge", 0.7472, 0.5, 0.1837], ["Si", 0.1223, 0.125, 0.1378], ["Ge", 0.3778, 0.375, 0.1378], ["Si", 0.1223, 0.625, 0.1378], ["Ge", 0.3778, 0.875, 0.1378], ["Si", 0.6223, 0.125, 0.1378], ["Ge", 0.8778, 0.375, 0.1378], ["Si", 0.6223, 0.625, 0.1378], ["Ge", 0.8778, 0.875, 0.1378], ["Si", 0.9994, 0.0041, 0.0904], ["Ge", 0.2439, 0.2524, 0.0932], ["Si", 0.9979, 0.5029, 0.0907], ["Ge", 0.2454, 0.7549, 0.091], ["Si", 0.4986, 0.0016, 0.0933], ["Ge", 0.7427, 0.2583, 0.0907], ["Si", 0.4938, 0.5123, 0.0914], ["Ge", 0.7454, 0.7532, 0.0911], ["Si", 0.1216, 0.3766, 0.047], ["Ge", 0.3708, 0.1231, 0.049], ["Si", 0.1217, 0.8788, 0.0439], ["Ge", 0.381, 0.6427, 0.042], ["Si", 0.6048, 0.3828, 0.0456], ["Ge", 0.8826, 0.1407, 0.0453], ["Si", 0.6244, 0.8872, 0.0472], ["Ge", 0.8829, 0.6373, 0.0422], ["Si", 0.0313, 0.2348, 0.9991], ["Ge", 0.2387, 0.0159, 0.9968], ["Si", 0.0306, 0.7396, 0.9957], ["Ge", 0.2311, 0.5211, 0.0036], ["Si", 0.4968, 0.2366, 0.0039], ["Ge", 0.7274, 0.04, 0.0044], ["Si", 0.5267, 0.7579, 0.9981], ["Ge", 0.7164, 0.5338, 0.005], ["O", 0.9439, 0.5621, 0.8471], ["O", 0.7372, 0.6925, 0.8419], ["Be", 0.0436, 0.9116, 0.7554], ["Be", 0.0983, 0.0677, 0.8221], ["O", 0.7228, 0.9173, 0.8775], ["O", 0.714, 0.9321, 0.5486], ["O", 0.2033, 0.6058, 0.6974], ["O", 0.1636, 0.8274, 0.8802], ["Be", 0.4133, 0.7478, 0.5915], ["Be", 0.5777, 0.5224, 0.6939], ["Be", 0.0653, 0.2932, 0.8264], ["O", 0.0986, 0.0016, 0.7214], ["O", 0.9884, 0.2943, 0.954], ["Be", 0.22, 0.4256, 0.787], ["Be", 0.5279, 0.4158, 0.8977], ["O", 0.7689, 0.2634, 0.8422], ["Be", 0.7035, 0.5998, 0.5229], ["Be", 0.4321, 0.5299, 0.6223], ["Be", 0.9894, 0.0827, 0.7049], ["Be", 0.4948, 0.1937, 0.9168], ["Be", 0.8283, 0.1735, 0.556], ["Be", 0.6072, 0.9672, 0.7894], ["O", 0.5381, 0.2193, 0.608], ["O", 0.086, 0.4269, 0.6589], ["Be", 0.3983, 0.3119, 0.8457], ["O", 0.8724, 0.1012, 0.7501], ["O", 0.3872, 0.4126, 0.888], ["Be", 0.9846, 0.3522, 0.6834], ["Be", 0.2184, 0.8581, 0.6286], ["Be", 0.6426, 0.5704, 0.772], ["Be", 0.6496, 0.2871, 0.8637], ["Be", 0.4235, 0.8499, 0.7473], ["Be", 0.7332, 0.1328, 0.7294], ["Be", 0.732, 0.3275, 0.6735], ["Be", 0.808, 0.8529, 0.7483], ["Be", 0.023, 0.763, 0.5851], ["O", 0.2804, 0.5553, 0.7824], ["O", 0.3645, 0.8938, 0.4823], ["O", 0.2564, 0.1856, 0.7226], ["Be", 0.2277, 0.0423, 0.7291], ["O", 0.7167, 0.7329, 0.5044], ["O", 0.1934, 0.5862, 0.8692], ["Be", 0.4728, 0.0583, 0.8605], ["O", 0.8736, 0.3514, 0.4753], ["O", 0.3555, 0.6638, 0.9145], ["Be", 0.6709, 0.996, 0.9149], ["Be", 0.261, 0.6273, 0.6524], ["Be", 0.6724, 0.8015, 0.8617], ["O", 0.4887, 0.8288, 0.9519], ["Be", 0.4036, 0.648, 0.7919], ["Be", 0.9114, 0.6104, 0.5643], ["Be", 0.2262, 0.0551, 0.5965], ["Be", 0.0761, 0.5282, 0.855], ["O", 0.3526, 0.9814, 0.7321], ["Be", 0.7126, 0.0008, 0.5918], ["Be", 0.0304, 0.0034, 0.6232], ["Be", 0.2771, 0.6332, 0.7388], ["O", 0.9432, 0.8135, 0.7484], ["Be", 0.6154, 0.9063, 0.7043], ["Be", 0.7977, 0.8211, 0.5355], ["Be", 0.2079, 0.3822, 0.627], ["O", 0.4862, 0.8586, 0.69], ["O", 0.9413, 0.5648, 0.7577], ["O", 0.2485, 0.4957, 0.5326], ["O", 0.4211, 0.6169, 0.5736], ["O", 0.9389, 0.0413, 0.6595], ["Be", 0.0483, 0.4917, 0.6045], ["Be", 0.4797, 0.0845, 0.7261], ["Be", 0.2191, 0.6461, 0.8166], ["Be", 0.8463, 0.38, 0.5891], ["Be", 0.0793, 0.825, 0.8307], ["Be", 0.6046, 0.3402, 0.6069], ["O", 0.3087, 0.2807, 0.637], ["O", 0.1018, 0.7104, 0.7992], ["O", 0.179, 0.7183, 0.5068], ["Be", 0.3568, 0.9416, 0.5341], ["O", 0.3075, 0.7473, 0.6322], ["Be", 0.6054, 0.6297, 0.8505], ["O", 0.4927, 0.4215, 0.5964], ["Be", 0.4385, 0.8292, 0.8358], ["O", 0.2032, 0.2683, 0.9102], ["O", 0.0813, 0.9422, 0.8023], ["O", 0.2962, 0.9874, 0.9419], ["O", 0.8557, 0.4191, 0.6883], ["O", 0.0963, 0.1164, 0.5989], ["O", 0.8915, 0.7537, 0.5666], ["Be", 0.1352, 0.2559, 0.7378], ["Be", 0.8278, 0.1141, 0.6469], ["Be", 0.0458, 0.2427, 0.584], ["Be", 0.3828, 0.967, 0.6775], ["O", 0.3959, 0.1808, 0.873], ["Be", 0.9624, 0.4851, 0.8019], ["Be", 0.5403, 0.1073, 0.6361], ["O", 0.6055, 0.5043, 0.8728], ["Be", 0.3032, 0.5465, 0.5716], ["O", 0.5606, 0.0779, 0.8192], ["Be", 0.2456, 0.9507, 0.8836], ["O", 0.5379, 0.0504, 0.9134], ["Be", 0.5331, 0.5413, 0.5554], ["O", 0.39, 0.3672, 0.4745], ["Be", 0.84, 0.0318, 0.7944], ["O", 0.3082, 0.3164, 0.8031], ["Be", 0.6597, 0.6652, 0.6125], ["O", 0.0851, 0.8694, 0.6111], ["O", 0.1228, 0.1247, 0.9877], ["O", 0.1186, 0.366, 0.5844], ["Be", 0.8663, 0.4591, 0.7402], ["O", 0.4169, 0.2562, 0.9587], ["O", 0.3903, 0.9331, 0.8707], ["Be", 0.8795, 0.1907, 0.8568], ["O", 0.6052, 0.3825, 0.6944], ["O", 0.9431, 0.8109, 0.8615], ["Be", 0.3295, 0.1934, 0.6759], ["Be", 0.5838, 0.2976, 0.7333], ["O", 0.8966, 0.3509, 0.7739], ["O", 0.892, 0.0551, 0.8414], ["Be", 0.5875, 0.456, 0.823], ["O", 0.6529, 0.6058, 0.7243], ["O", 0.5308, 0.5877, 0.8025], ["Be", 0.0641, 0.2726, 0.9125], ["Be", 0.8527, 0.9286, 0.8607], ["O", 0.7471, 0.6289, 0.6501], ["O", 0.5664, 0.5167, 0.5046], ["Be", 0.2575, 0.1669, 0.8834], ["O", 0.876, 0.8865, 0.4794], ["Be", 0.673, 0.0355, 0.516], ["O", 0.9058, 0.4999, 0.604], ["O", 0.3342, 0.7288, 0.8304], ["Be", 0.468, 0.7356, 0.9124], ["Be", 0.4308, 0.9536, 0.9251], ["O", 0.7503, 0.1874, 0.6799], ["Be", 0.8709, 0.6793, 0.8515], ["O", 0.0947, 0.4277, 0.818], ["Be", 0.8143, 0.5076, 0.6448], ["O", 0.9925, 0.7967, 0.9494], ["O", 0.7642, 0.006, 0.9507], ["O", 0.5428, 0.7525, 0.87], ["O", 0.915, 0.2752, 0.569], ["O", 0.753, 0.9269, 0.7871], ["Be", 0.1422, 0.5921, 0.5256], ["O", 0.3763, 0.7201, 0.7455], ["O", 0.6825, 0.2369, 0.7622], ["O", 0.8408, 0.5453, 0.5225], ["O", 0.4795, 0.5884, 0.6659], ["O", 0.733, 0.3731, 0.6204], ["Be", 0.9508, 0.2224, 0.7591], ["O", 0.0618, 0.0423, 0.4993], ["O", 0.188, 0.2531, 0.5097], ["O", 0.0767, 0.1953, 0.7884], ["O", 0.611, 0.1512, 0.9947], ["O", 0.617, 0.6478, 0.9822], ["O", 0.612, 0.0292, 0.7302], ["O", 0.4724, 0.2173, 0.7493], ["Be", 0.996, 0.6919, 0.766], ["O", 0.0151, 0.2334, 0.7085], ["O", 0.7984, 0.102, 0.5974], ["Be", 0.3123, 0.3403, 0.9307], ["Be", 0.5423, 0.8861, 0.5963], ["O", 0.4434, 0.1058, 0.674], ["O", 0.1849, 0.066, 0.8621], ["O", 0.6565, 0.5911, 0.5712], ["O", 0.5049, 0.8678, 0.79], ["O", 0.7274, 0.826, 0.7071], ["O", 0.1223, 0.6298, 0.9862], ["Be", 0.7637, 0.3289, 0.7944], ["O", 0.2771, 0.9817, 0.6393], ["Be", 0.2634, 0.7135, 0.8792], ["O", 0.2692, 0.0425, 0.5479], ["Be", 0.1695, 0.11, 0.5194], ["O", 0.702, 0.4568, 0.7894], ["Be", 0.5678, 0.2013, 0.7961], ["O", 0.753, 0.1548, 0.5124], ["Be", 0.48, 0.7355, 0.6639], ["Be", 0.3056, 0.5329, 0.9052], ["Be", 0.0348, 0.8103, 0.9028], ["O", 0.2698, 0.4641, 0.9514], ["O", 0.0692, 0.622, 0.5777], ["Be", 0.1492, 0.4803, 0.7018], ["O", 0.9982, 0.2555, 0.8678], ["Be", 0.7216, 0.6926, 0.6948], ["O", 0.592, 0.2933, 0.9085], ["O", 0.282, 0.5113, 0.6222], ["Be", 0.3421, 0.2476, 0.762], ["O", 0.5549, 0.7597, 0.6191], ["O", 0.4288, 0.8714, 0.568], ["Be", 0.1573, 0.388, 0.5314], ["O", 0.5407, 0.3186, 0.8264], ["O", 0.5478, 0.0366, 0.497], ["O", 0.0547, 0.4824, 0.5061], ["O", 0.1682, 0.3918, 0.7385], ["Be", 0.4256, 0.2993, 0.6097], ["O", 0.6016, 0.9911, 0.6212]]}, "definitions": "The barrier for holes is the channel's valence edge less the insulator's, and that for electrons is the insulator's conduction edge less the channel's. By our own rule, the glass's valence edge passes over one filled level for every 20 anions, which in oxides usually puts it 0.2 to 0.7 eV under the highest, and with nitrogen can put it further. Its conduction edge passes over up to as many empty levels that are spread over fewer than ten atoms.", "run_times": ["r²SCAN and HSE06 on the channel's crystal in our DFT code (8 atoms): 40 s on 16 vCPUs (AMD EPYC).", "melt, quench and vibrations of the glass with PET-MAD, 6 runs (152 atoms): 3,662 to 5,825 s each on 4 vCPUs (AMD EPYC).", "r²SCAN relaxation of the glass in our DFT code, 6 runs (152 atoms): 61 to 230 s each on 16 vCPUs (AMD EPYC, Intel Xeon).", "levels of the glass in our DFT code, once with HSE06 and twice with dielectric-dependent PBE0, 6 runs (152 atoms): 126 to 235 s each on 16 vCPUs (AMD EPYC, Intel Xeon).", "melt and quench of the insulator on the channel with PET-MAD, 10 runs (280 atoms): 759 to 4,358 s each on 16 vCPUs (AMD EPYC, Intel Xeon).", "r²SCAN relaxation of the stack in our DFT code, 10 runs (280 atoms): 106 to 469 s each on 16 vCPUs (AMD EPYC, Intel Xeon)."]}